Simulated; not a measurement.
{"formula": "Pu2P3N7", "space_group": "P2_12_12", "property": "refractive index and optical absorption", "method": {"name": "r²SCAN by independent particles, moved to HSE06's gap, without excitons, local fields, phonons or spin–orbit coupling", "program": "dft", "known_error": "We have no test on magnets, and in our tests on 54 other crystals with direct gaps over 1.2 eV, it missed the refractive index measured below the gap by 3% on average."}, "notes": ["Spin–orbit coupling, which is left out, splits a partly filled f shell, and may change the gap and this spectrum markedly.", "The onsets share the error of HSE06's gap. We have no test on such magnets, and in our tests on four magnetic dioxides of actinides HSE06 missed the measured gap by 0.3 eV on average.", "Coordinates of k are in the reciprocal axes of the conventional cell.", "The remaining notes are on the crystal's structure and ground state.", "A partly filled 5f shell has several states in r²SCAN, and a calculation can end in one that is up to 0.1 eV per atom above the lowest, with another gap and another ranking of the magnetic orders. An order of the 5f electrons can distort a crystal far more here than it really does: in our tests it strained a cubic one by 3.5%.", "r²SCAN puts the filled 5f levels of plutonium too high and the empty ones too low, so the real gap may be much wider than r²SCAN's.", "With spin–orbit coupling a gap in r²SCAN is usually too narrow, so it needn't be nearer the real one than the gap without.", "r²SCAN can choose the wrong magnetic order, or give one to a crystal that really has none."], "caution": "Some of these results are doubtful; see the notes after them.", "values": {"refractive_index_at_long_wavelengths": 2.29, "electronic_permittivity": 5.24, "refractive_index_at_589_nm": 2.4, "refractive_index_at_589_nm_by_polarisation": {"along a": 2.34, "along b": 2.47, "along c": 2.39}, "birefringence_at_long_wavelengths": 0.091, "birefringence_at_589_nm": 0.139, "abbe_number": 10, "onset_of_direct_absorption_at_1_per_μm_eV": 2.84, "onset_above_band_gap_eV": 0.14, "onset_of_direct_absorption_at_10_per_μm_eV": 2.92, "direct_absorption_at_589_nm_per_μm": 0, "efficiency_of_an_ideal_solar_cell_0.5_μm_thick_by_direct_absorption_percent": 6.3}, "structure": {"cell": {"a": 7.415, "b": 7.459, "c": 5.206}, "sites": [["Pu", "4c", 0.1765, 0.3504, 0.0066], ["P", "2a", 0, 0, 0.4943], ["P", "4c", 0.141, 0.6417, 0.5295], ["N", "2b", 0, 0.5, 0.6611], ["N", "4c", 0.0815, 0.8356, 0.6733], ["N", "4c", 0.1438, 0.6417, 0.2266], ["N", "4c", 0.166, 0.082, 0.3165]], "relaxed_in": "r²SCAN", "starting_structure": "a guess, made by putting other elements into another crystal's structure, and relaxing or resizing it with learned potentials"}, "ground_state": {"method": "r²SCAN", "program": "dft", "energy_above_hull_meV_per_atom": 0, "magnetic_order": "ferromagnetic", "kind_of_order_is_decided_in_this_method": false}, "notes_on_the_results": {"notes": ["Every transition is moved up by 2.09 eV, which makes the least direct gap 2.79 eV, as in HSE06. The band gap in HSE06 is 2.70 eV, and without phonons nothing is absorbed between the two.", "The transition across r²SCAN's least direct gap, at a point near k = (0, 0.4, 0), is forbidden or nearly so: its Kane energy 2|p|²/m is under 0.01 eV. No transition at that point up to 3.0 eV higher has a mean Kane energy of 1 eV.", "The polarisations' onsets lie close together: their spread, from where one reaches 1 per μm to where all do, is 0.04 eV.", "Up to 10 eV, the mean ε₂, smoothed by 0.1 eV, has a peak of 2.5 at 3.0 eV.", "Sunlight (AM1.5G) offers 4.0 mA/cm² above the band gap of 2.70 eV, of which a film 500 nm thick on a mirror, with no reflection at its front, absorbs 2.9 by direct transitions. With only the radiative loss of a perfect absorber with that gap, a film's efficiency would be 6.3%. That is as uncertain as the absorption near the edge.", "The shift exceeds the gap that it corrects, so the strength of the absorption near the edge is uncertain. Where that absorption is strong, the index is uncertain too, even at long wavelengths. In a magnet one shift for all transitions is crude, and those within an ion's own shell, which colour many such crystals, are missing. With Pu, spin–orbit coupling could lower the edge by anything from almost nothing to about 1.2 eV, and no value from this spectrum is corrected for that. If p, d or f levels of Pu form a band edge, spin–orbit coupling mixes them, which can brighten a weak or forbidden transition, though not one that parity forbids. r²SCAN misplaces the f levels of Pu, so the transitions from or to them are unreliable.", "The remaining notes are on the crystal's structure and ground state.", "The crystal's relaxation began in space group P-42_1m with 24 atoms in the primitive cell, and didn't keep that symmetry.", "The ground state's moments on plutonium are the spins alone, without the orbital moments that spin–orbit coupling brings. The real moments on plutonium, and their order, may be quite different, or they may vanish.", "The magnetic order is undecided, since an order that lay near or below parallel spins in rougher runs has no final run on this structure."]}, "run_times": {"this_property": ["HSE06 single point with band energies, 2 runs (24 atoms, 36 k-points, bands at 8 k-points, spin-polarised): 9.5 to 10 min each on 16 vCPUs (AMD EPYC).", "PBEsol+U single point, 2 runs (24 atoms, 12 k-points, spin-polarised): 30 to 73 s each on 4 vCPUs.", "PBEsol+U search for the lowest filling of the orbitals (24 atoms, 12 k-points, spin-polarised, light settings): 3.1 min on 4 vCPUs (Intel Xeon).", "r²SCAN single point with independent-particle optics, 2 runs (24 atoms, 128 k-points, spin-polarised): 1.8 min (1 k-point for the optics, 79 empty bands) and 12 min (114 empty bands, k·p interpolation between the k-points) on 16 vCPUs (AMD EPYC).", "Together these used 9.2 vCPU-hours."]}}